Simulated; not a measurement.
{"formula": "BaZn2(PO4)2", "space_group": "P2_1/c", "property": "point defect", "of": {"defect": "K on Ba's site"}, "method": {"name": "DD-RSH-CAM supercell at one k-point, with the atoms held where r²SCAN left them after a search in PBEsol, and corrected for its size", "program": "VASP 6.6.1, with our DFT code for the band gap and the permittivities, and pydefect 0.10.1 for the correction", "known_error": "Four deep acceptors' levels were 0.4 to 1.2 eV deeper than measured."}, "notes": ["Charges from +1 to −1 were calculated, in a supercell of 104 atoms whose images lie 12.4 Å apart. There, at one mean-value k-point, away from Γ, VASP relaxed ten defect structures with PBEsol, and then, with r²SCAN, the best at each charge that the defect held. A relaxation stops, often at its first step in the second functional, once it is predicted to gain under 4 meV more in the first or 8 meV in the second, and that gain is counted. One that runs out of steps may have up to 50 meV left. The size correction (after Kumagai and Oba) uses a static permittivity of 6.7 to 7.2 by axis.", "VASP then ran DD-RSH-CAM on four of the defect's structures and on the perfect cell, with the atoms held. Those are the states that were stable in r²SCAN or might become so, and the hybrid hasn't tested any other charge. The valence-band top is the perfect cell's highest level, moved by r²SCAN's step from its k-point to the true top, and the gap of 8.9 eV is DD-RSH-CAM's by our DFT code. DD-RSH-CAM's share of exact exchange falls from 100% at short range to 38% at long range, which is the inverse of the crystal's electronic permittivity, and is half way between at 0.4 Å.", "This K has no valence electron left to give once the defect's charge is −1, so at +1 the further holes are on the host's atoms. Only the nearest neighbours are listed, so longer bonds may be left out.", "The remaining notes are on the crystal's structure and ground state.", "The gap in r²SCAN is typically 20 to 30% too narrow, by our tests."], "caution": "Some of these results are doubtful; see the notes after them.", "structure": {"cell": {"a": 8.594, "b": 9.773, "c": 9.141, "beta": 91.41}, "sites": [["Ba", "4e", 0.2466, 0.0843, 0.1041], ["Zn", "4e", 0.085, 0.6814, 0.0586], ["Zn", "4e", 0.4271, 0.0745, 0.7102], ["P", "4e", 0.0578, 0.0888, 0.742], ["P", "4e", 0.4528, 0.7029, 0.0734], ["O", "4e", 0.0058, 0.0513, 0.3076], ["O", "4e", 0.045, 0.6328, 0.6294], ["O", "4e", 0.0521, 0.1921, 0.6159], ["O", "4e", 0.226, 0.0799, 0.8042], ["O", "4e", 0.297, 0.6528, 0.0096], ["O", "4e", 0.4216, 0.1933, 0.5443], ["O", "4e", 0.4446, 0.6462, 0.6237], ["O", "4e", 0.4947, 0.1111, 0.2962]], "relaxed_in": "r²SCAN", "starting_structure": "a measured one from the Crystallography Open Database"}, "values": {"host_band_gap_eV": 8.9, "stable_charges": [1, 0, -1], "further_charges_may_be_stable": true, "transition_levels": [{"charges": "+1/0", "above_valence_band_eV": 0.5, "below_conduction_band_eV": 8.39}, {"charges": "0/-1", "above_valence_band_eV": 2.55, "below_conduction_band_eV": 6.35}]}, "ground_state": {"method": "r²SCAN", "program": "our DFT code", "energy_above_hull_meV_per_atom": 0, "magnetic_order": "none"}, "notes_on_the_results": {"notes": ["As the Fermi level rises through the gap, the defect's charge goes from +1 to 0, then −1. (+1/0) lies 0.50 eV above the valence-band top and 8.39 eV below the conduction-band bottom. (0/−1) lies 2.55 eV above the valence-band top and 6.35 eV below the conduction-band bottom.", "Counting from the valence-band top, the study from r²SCAN's energies, in HSE06's gap of 6.1 eV, has (0/−1) at 1.63 eV. That puts (0/−1) 4.48 eV below HSE06's conduction-band bottom. That study's energy at a charge of 0 isn't plain r²SCAN's, whose self-interaction tends to spread a carrier. The trapped hole's energy is taken from its orbital, as calculated in the same structure without that carrier.", "At a charge of −1, it has 8 O at 2.74 to 3.40 Å, where Ba had 8 O at 2.71 to 3.29 Å. At a charge of 0, with one unpaired electron and 69% of the atoms' spin on one O, it has 8 O at 2.73 to 3.40 Å, where Ba had 8 O at 2.71 to 3.29 Å. At a charge of +1, it has 8 O at 2.69 to 3.47 Å, where Ba had 8 O at 2.71 to 3.29 Å.", "At a charge of 0, DD-RSH-CAM leaves a force of 2.5 eV/Å, net of any in the perfect cell, on an atom, so that state might gain up to some tenths of an eV by relaxing. With self-interaction taken out, the study in r²SCAN traps a hole 1.63 eV from the valence-band top, at a charge of 0. Methods can differ by half an eV or more on such a carrier, even on one structure.", "No starting structure put a second hole into the first one's distortion, so a state with two may lie lower than any here, which would deepen its level or add one.", "In the study in r²SCAN, the last hole at a charge of +1 is bound hardly more deeply, if at all, than one that traps itself in the perfect crystal, which gains 0.96 eV with its self-interaction avoided. So it may belong or pass to the host, and that charge may not be stable. In our tests on nine oxides of Zn, Cd or main-group metals, DD-RSH-CAM's gap was always wider than the measured one, by 0.7 eV on average. So this gap may be too wide, and levels may lie nearer one edge or both than is given."]}, "run_times": {"this_property": ["Our DFT code, r²SCAN DFPT permittivity and Born charges with their ground state (52 atoms, 16 k-points, further k-points of its own for the field's response): 53 s on 16 vCPUs (AMD EPYC).", "Our DFT code, RPA@r²SCAN dielectric matrix at one q-point with its ground state (52 atoms, 1 k-point, 3,202 empty bands, 100 eV screening cutoff): 2.9 min on 16 vCPUs (AMD EPYC).", "Our DFT code, DD-RSH-CAM single point (52 atoms, 8 k-points): 3.4 min on 32 vCPUs (AMD EPYC).", "Our DFT code, r²SCAN single point (52 atoms, 16 k-points): 14 s on 16 vCPUs (AMD EPYC).", "Our DFT code, HSE06 single point (52 atoms, 8 k-points): 2.9 min on 32 vCPUs (AMD EPYC).", "Our DFT code, r²SCAN single point with band energies (52 atoms, 36 k-points, bands at 4 k-points): 22 s on 16 vCPUs (AMD EPYC).", "Our DFT code, r²SCAN DFPT Γ-point phonons, permittivity and Born charges with their ground state (52 atoms, 16 k-points, further k-points of its own for the field's response): 4.6 min on 16 vCPUs (AMD EPYC).", "pydefect, finite-size charge corrections, 22 runs: 2 to 3 s each on 4 vCPUs (AMD EPYC), summing to 54 s.", "Its runs, timed or not, include those on the perfect crystal, and the semilocal search for the defect's structures."]}}